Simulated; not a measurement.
{"formula": "La10Se19", "space_group": "P4_2/n", "property": "point defect", "of": {"defect": "Cl on Se's site", "site": ["Se", "2a", 0.25, 0.25, 0.25]}, "method": {"name": "r²SCAN+rVV10 supercell at one k-point, searched from several starting structures in PBEsol, corrected for its size, and set against HSE06's band edges", "program": "VASP 6.6.1, with our DFT code for the band edges and the permittivity, and pydefect 0.10.1 for the correction"}, "notes": ["Charges from +1 to −1 were calculated, in a supercell of 58 atoms whose images lie 9.5 Å apart. There, at one mean-value k-point, away from Γ, VASP relaxed twelve defect structures with PBEsol, and then, with r²SCAN+rVV10, the best at each charge that the defect held. A relaxation stops, often at its first step in the second functional, once it is predicted to gain under 4 meV more in the first or 8 meV in the second, and that gain is counted. One that runs out of steps may have up to 50 meV left. The size correction (after Kumagai and Oba) uses a static permittivity of 16 to 29 by axis. Of three sites it is on the one that is lowest at a charge of +1, by 0.18 and 0.38 eV in PBEsol. Its other charges were started only there, and on another site its levels may differ. Of the six sites that Se has, only three were calculated.", "Only the nearest neighbours are listed, so longer bonds may be left out."], "caution": "Some of these results are doubtful; see the notes after them.", "structure": {"origin_choice": 2, "cell": {"a": 9.462, "c": 17.107}, "sites": [["La", "4e", 0.75, 0.25, 0.1153], ["La", "8g", 0.043, 0.1528, 0.3795], ["La", "8g", 0.0543, 0.1482, 0.8964], ["Se", "2a", 0.25, 0.25, 0.25], ["Se", "4e", 0.75, 0.25, 0.4341], ["Se", "8g", 0.028, 0.6786, 0.2504], ["Se", "8g", 0.0486, 0.1522, 0.0736], ["Se", "8g", 0.0525, 0.1488, 0.5631], ["Se", "8g", 0.0708, 0.6145, 0.7492]], "relaxed_in": "r²SCAN+rVV10", "starting_structure": "a calculated one from the Materials Project"}, "values": {"host_band_gap_eV": 1.05, "stable_charges": [1, 0], "transition_levels": [{"charges": "+1/0", "above_valence_band_eV": 1.04, "below_conduction_band_eV": 0.01, "kind": "shallow donor"}], "formation_energy_with_fermi_level_at_valence_band_top_eV": {"+1": -0.25, "0": 0.79}, "formation_energy_with_fermi_level_in_mid_gap_eV": 0.27, "growth_for_these_energies": {"favours_the_defect": "most", "chemical_potentials_from_elements_at_0_K_eV": {"Cl": -2.2, "Se": -0.52}, "in_equilibrium_with": ["solid La₂Se₃ (structure by analogy)", "solid LaSeCl from the Materials Project"]}}, "ground_state": {"method": "r²SCAN+rVV10", "program": "our DFT code", "energy_above_hull_meV_per_atom": 0, "magnetic_order": "none"}, "notes_on_the_results": {"notes": ["Aligned by the mean electrostatic potential, HSE06's valence-band top lies 0.20 eV below r²SCAN+rVV10's, and its conduction-band bottom 0.06 eV above r²SCAN+rVV10's, whose gap is 0.79 eV with the supercell's settings. Unless it is said below, a deep level stays put while those edges move, so its depth changes by that edge's shift.", "The level (+1/0) is shallow: no deeper state of its electron was found by a search that began in PBEsol, and a hydrogen-like model with a calculated band mass of 0.43 free-electron masses binds it by roughly 0.01 eV.", "At a charge of +1, it has 4 La at 3.10 to 3.13 Å and 8 Se at 3.36 to 3.65 Å, where Se had 4 La at 3.10 Å and 8 Se at 3.29 to 3.69 Å.", "Much of the conduction-band bottom lies on La, whose 4f levels r²SCAN+rVV10 misplaces, so the defect's levels are less sure than usual. At a charge of −1 the extra electrons spread widely from each of the search's usual starting structures that settled in PBEsol, whose conduction band lies too low. So four distorted starting structures were relaxed again at a k-point where that band lies 0.37 eV higher. The lowest structure that kept those electrons localised wasn't the best at that charge back at the usual k-point. A DX centre isn't ruled out.", "With the Fermi level at the valence-band top, the formation energy is 2.63 eV at a charge of −1. By these runs that charge is never stable, and in a larger cell the defect may not keep it.", "Cl₂ is taken as no richer than at 1000 K and 1 bar, and all else is at 0 K. With the Fermi level less than 0.25 eV above the valence-band top its energy is below zero, so it would form until it had pushed the Fermi level back.", "The remaining notes are on the crystal's structure and ground state.", "At its size, the gap in r²SCAN+rVV10 is typically 20 to 40% too narrow, by our tests, and can be under half the real one."], "on_the_method": {"known_error": "Twenty donors' levels were 0.15 eV from measured ones on average, but the seven deeper than 0.1 eV were 0.4 off and the worst 1.4; formation energies were 0.5 eV off for Schottky and Frenkel pairs, nearly all in halides, and a like calculation of neutral oxygen vacancies was 0.8 eV off."}}, "run_times": {"this_property": ["Our DFT code, r²SCAN single point, 2 runs (58 atoms): 16 s (8 k-points) and 30 s (36 k-points) on 16 vCPUs (AMD EPYC).", "Our DFT code, r²SCAN single point with band energies, 6 runs (58 atoms, 18 k-points): from 30 s (bands at 4 k-points) to 71 s (bands at 25 k-points) on 16 vCPUs, summing to 5.2 min.", "Our DFT code, HSE06 single point with band energies (58 atoms, 4 k-points, bands at 2 k-points): 34 min on 32 vCPUs (AMD EPYC).", "Our DFT code, r²SCAN DFPT Γ-point phonons, permittivity and Born charges with their ground state (58 atoms, 18 k-points, further k-points of its own for the field's response): 15 min on 16 vCPUs (AMD EPYC).", "pydefect, finite-size charge corrections, 13 runs: 2 to 3 s each on 4 vCPUs, summing to 35 s.", "Its runs, timed or not, include those on the perfect crystal, and any on an element, but not those behind its hull of competing phases."]}}